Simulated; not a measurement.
{"formula": "FeCo", "space_group": "Pm-3m", "property": "surface energy and work function", "of": {"face": "(1 1 1)", "terminations": ["Co, with Fe at 0.82 Å beneath it as cut", "Fe, with Co at 0.82 Å beneath it as cut"]}, "method": {"name": "r²SCAN on a slab", "program": "dft", "known_error": "In our r²SCAN tests on four faces of Fe and Ni, work functions were 0.25 to 1.0 eV too low, and Fe's mean surface energy matched measurement; other magnets' are untested."}, "notes": ["The slab was started in the crystal's magnetic order, and no other was tried at the face.", "The surface stress is rough: in our test on one face of a metal, it went from 0.8 to 1.9 N/m with the mesh and the thickness.", "The moments are sizes, for each element's outermost atoms, however deep those lie. Each is within a sphere whose radius is about 0.4 of its atom's shortest bond, so a change in that bond at the face changes the value by that alone.", "The cut breaks 43.0 Fe–Co (2.46 Å), 21.5 Co–Co (2.84 Å) and 21.5 Fe–Fe (2.84 Å) bonds per nm², for the two new faces together.", "The slab's two sides differ, so its energy and stress are their means, and any pair of numbers is in the order of the terminations.", "The slab is bare and stoichiometric. A learned potential (PET-OMat) chose its cut and starting positions, from which r²SCAN relaxed it, with its middle held. A reconstruction may have been missed, and no other thickness was tried.", "The remaining notes are on the crystal's structure and ground state.", "r²SCAN can give a metal moments that are too large, or that the real one lacks, and can choose the wrong order."], "structure": {"cell": {"a": 2.838}, "sites": [["Fe", "1a", 0, 0, 0], ["Co", "1b", 0.5, 0.5, 0.5]], "relaxed_in": "r²SCAN", "starting_structure": "a measured one from the Crystallography Open Database", "slab": {"atoms": 14, "thickness_A": 11.5, "surface_cell": {"a": 4.01, "b": 4.01, "gamma": 60.0}}}, "values": {"mean_surface_energy_J_per_m2": 2.95, "work_function_eV": [4.23, 4.01], "mean_tensile_surface_stress_averaged_over_directions_N_per_m": 2.2, "outer_atoms_move_out_from_slab_middle_A": [{"Co": -0.14}, {"Fe": -0.13}], "moment_within_spheres_of_topmost_atoms_μB": [{"Co": 2.03, "Fe": 3.0}, {"Co": 1.88, "Fe": 3.22}], "their_moment_within_spheres_in_the_crystal_μB": [{"Co": 1.96, "Fe": 3.09}, {"Co": 1.96, "Fe": 3.09}]}, "ground_state": {"method": "r²SCAN", "program": "dft", "energy_above_hull_meV_per_atom": 0, "magnetic_order": "ferromagnetic"}, "notes_on_the_results": {"notes": ["Another cut of this face gives 3.1 J/m²."]}, "run_times": {"this_property": ["The learned potential PET-OMat, first guess at the structure, which DFT may not use (2 atoms): 12 s on 4 vCPUs (AMD EPYC).", "The learned potential PET-OMat, screening and relaxations of candidate slabs, 3 runs (at most 96 atoms): from 18 s (1 face) to 40 s (7 faces) on 16 vCPUs (AMD EPYC), summing to 80 s.", "r²SCAN relaxation in a fixed cell, 4 runs (spin-polarised, cell with vacuum, 4 steps): from 43 s (10 atoms, 169 k-points) to 4.9 min (28 atoms, 54 k-points) on 16 vCPUs, summing to 9.5 min.", "r²SCAN single point, 4 runs (spin-polarised, cell with vacuum): from 42 s (14 atoms, 196 k-points) to 6.8 min (28 atoms, 112 k-points) on 16 vCPUs (AMD EPYC), summing to 9.8 min.", "r²SCAN single point, 4 runs (spin-polarised): from 54 s (2 atoms, 9,200 k-points) to 15 min (4 atoms, 4,480 k-points) on 4 vCPUs (Intel Xeon), summing to 21 min.", "Together these used 6.9 vCPU-hours.", "These runs were for 4 cuts of its faces together."]}}